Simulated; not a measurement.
{"formula": "ZnScInTe3", "space_group": "Pnma", "property": "relaxed structure and formation energy", "method": {"name": "r²SCAN+rVV10", "program": "our DFT code"}, "notes": ["A learned potential took the relaxation's first steps, and DFT finished it. No distortion of lower symmetry was looked for, except any that an order of spins or orbitals brings, so the crystal may be unstable against one.", "The values with spin–orbit coupling rest on a further run, with no atom moved. All the others leave it out. In our tests on six compounds, our DFT code and VASP differed by 0.01 eV per atom on average in the coupling's effect on the formation energy.", "The hull is built from a list of measured and predicted phases of these elements, in the same method. Most of those were relaxed by a learned potential and then loosely by DFT, which in a few left the potential's cell as it was.", "In our tests the cohesive energies of 22 transition metals missed by 0.4 eV per atom on average, and a compound carries its elements' errors in proportion.", "A label such as Te1 counts that element's sites, in the structure's order.", "The formation energy is relative to hcp Zn, hcp Sc (ferromagnetic in r²SCAN+rVV10, unlike the real metal; the moments lower that metal by about 40 meV per Sc atom), fcc In and trigonal Te.", "Our list of phases has no other structure of this formula, so none was compared.", "Without spin–orbit coupling, a narrow gap in r²SCAN+rVV10 of a compound of Sb, Te, Hg or Tl can be too wide as well as too narrow."], "structure": {"cell": {"a": 11.029, "b": 4.194, "c": 14.915}, "sites": [["Zn", "4c", 0.2454, 0.25, 0.2149], ["Sc", "4c", 0.0069, 0.25, 0.749], ["In", "4c", 0.2588, 0.25, 0.5076], ["Te", "4c", 0.0475, 0.25, 0.1173], ["Te", "4c", 0.2562, 0.25, 0.8254], ["Te", "4c", 0.4406, 0.25, 0.1153]], "relaxed_in": "r²SCAN+rVV10", "before_relaxation": {"source": "a calculated one from the Open Quantum Materials Database", "space_group": "Pnma", "cell": {"a": 11.128, "b": 4.214, "c": 15.199}, "sites": [["Zn", "4c", 0.2406, 0.25, 0.2157], ["Sc", "4c", 0.0156, 0.25, 0.7474], ["In", "4c", 0.2694, 0.25, 0.5094], ["Te", "4c", 0.0398, 0.25, 0.1207], ["Te", "4c", 0.2633, 0.25, 0.8259], ["Te", "4c", 0.4342, 0.25, 0.115]]}}, "values": {"formation_energy_eV_per_atom": -0.812, "energy_above_hull_meV_per_atom": 40, "cohesive_energy_eV_per_atom": 3.49, "band_gap_eV": 0.8, "gap_is_direct": false, "least_direct_gap_eV": 0.95, "density_g_per_cm3": 5.85, "volume_Å3_per_atom": 28.75, "magnetic_order": "none", "formation_energy_with_spin_orbit_eV_per_atom": -0.802, "band_gap_with_spin_orbit_eV": 0.7, "least_direct_gap_with_spin_orbit_eV": 0.86, "dimensions_of_bonding": 3, "is_polar": false, "nearest_neighbours_Å": {"Zn–Te": 2.62, "Sc–Te": 2.95, "In–Te": 3.41}, "neighbours": {"Zn": "4 Te (2 at 2.62 and 2 at 2.67 Å) and 4 Sc (2 at 3.48 and 2 at 3.53 Å) [ZnTe₄ tetrahedron, angles 104 to 112°]", "Sc": "6 Te (2 at 2.95, 2 at 2.96 and 2 at 2.98 Å) and 4 Zn (2 at 3.48 and 2 at 3.53 Å) [ScTe₆ octahedron, angles 86 to 94°]", "In": "8 Te at 3.41 to 3.96 Å and 2 Zn at 3.74 Å [1 more Te at 4.74 Å]", "Te1": "1 Zn at 2.62 Å, 2 Sc at 2.96 Å and 3 In (2 at 3.41 and 1 at 3.69 Å)", "Te2": "2 Zn at 2.67 Å (104° apart), 2 Sc at 2.98 Å and 2 In at 3.44 Å", "Te3": "1 Zn at 2.62 Å, 2 Sc at 2.95 Å and 3 In (2 at 3.44 and 1 at 3.96 Å)"}, "lowest_mixture_of_other_formulas": [{"formula": "Sc2Te3", "space_group": "Fddd", "share_of_atoms": 0.417, "formation_energy_eV_per_atom": -1.442, "structure_is_from": "the Materials Project"}, {"formula": "ZnTe", "space_group": "F-43m", "share_of_atoms": 0.333, "formation_energy_eV_per_atom": -0.534, "structure_is_from": "the Materials Project"}, {"formula": "In4Te3", "space_group": "Pnnm", "share_of_atoms": 0.194, "formation_energy_eV_per_atom": -0.377, "structure_is_from": "the Materials Project"}, {"formula": "In", "share_of_atoms": 0.056}], "energy_above_that_mixture_meV_per_atom": 40}, "notes_on_the_results": {"notes": ["Through its 4 Te, Zn shares edges with 4 Sc and 3 In, and corners with 2 Zn (Zn–Te–Zn 104°) and 4 In. Through its 6 Te, Sc shares edges with 4 Zn, 2 Sc and 6 In, and corners with 2 Sc (Sc–Te–Sc 136°) and 4 In. Through its 8 Te, In shares faces with 2 In, edges with 3 Zn, 6 Sc and 4 In, and corners with 4 Zn and 4 Sc.", "No moments survive from a start with parallel spins.", "The band gap is indirect, from a point near k = (0, 0, 0.39) to the zone-boundary point k = (0, 0.5, 0.5). The least direct gap lies at a point near k = (0, 0, 0.39). Here k is in the reciprocal axes of the conventional cell."], "on_the_method": {"known_error": "On compounds with a large volume per atom in our tests, it missed measured formation enthalpies by 0.06 eV per atom and volumes by 1.7% on average. Its competing phases and elements may have used any of our builds. Put on one zero, their energies agreed within 0.13 meV per atom in nine of ten, but about one magnetic run in fifty ended in another state."}}, "run_times": {"relaxation_and_ground_state": ["The learned potential PET-MAD, first guess at the structure, which DFT may not use (24 atoms): 18 s on 4 vCPUs (AMD EPYC).", "Our DFT code, r²SCAN+rVV10 single point, 2 runs (24 atoms): 20 s (20 k-points) and 38 s (12 k-points, spin-polarised) on 4 vCPUs (AMD EPYC).", "Our DFT code, r²SCAN+rVV10 relaxation, 3 runs (24 atoms): from 18 s (36 k-points, 2 steps) to 57 s (36 k-points, 9 steps) on 16 vCPUs (AMD EPYC), summing to 94 s.", "Our DFT code, r²SCAN+rVV10 single point with band energies, 4 runs (24 atoms, 40 k-points): from 13 s (bands at 5 k-points) to 34 s (bands at 28 k-points) on 16 vCPUs (AMD EPYC), summing to 97 s.", "Our DFT code, r²SCAN+rVV10+SOC single point with band energies, 2 runs (24 atoms, 20 k-points, bands at 14 k-points): 39 to 51 s each on 16 vCPUs (AMD EPYC).", "Together these used 80 vCPU-minutes."]}}